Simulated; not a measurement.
{"formula": "GdZrSb", "space_group": "I4/mmm", "property": "phonon-limited electrical resistivity", "method": {"name": "Harmonic phonons and their coupling to each spin's electrons by linear response in PBEsol, without spin–orbit coupling, and then the Boltzmann equation with the spins held in the ground state's order, whose result our own script scales to the converged plasma energies", "program": "dft", "known_error": "It leaves out magnons and disorder of the spins, and in our tests it gave 0.24 to 0.79 times the measured resistivities of seven magnets that are ordered at 300 K, and Fe's current a polarisation of 21%, against 77% measured in a film (arXiv:2412.20531), but no crystal in those tests has f electrons among its bands. Those tests had a wider smearing, of Methfessel and Paxton's kind, than this run, whose Gaussian of 0.05 eV we haven't tested against measurements."}, "notes": ["The mesh of phonons stands for a supercell 12 Å wide.", "The resistivity that is given without an axis is the inverse of the conductivity's mean over directions, any mean free path is a mean too, and each plasma energy a root mean square.", "Magnons and disorder of the spins are left out. They add to the resistivity and mix the two spins' currents, the more so the nearer the ordering temperature is, which isn't calculated here. PBEsol treats the f electrons of Gd as ordinary band electrons, which is wrong where they are nearly localised.", "A magnet's phonons are interpolated plainly, with no correction from the mesh for the Fermi surface, which can put λ a fifth or more off.", "These numbers are for spins that are held in order, which can itself make directions differ. If the real crystal orders only below 300 K, or not at all, then at 300 K its current isn't polarised, and any disordered moments may scatter more than the phonons do.", "It's in PBEsol since we don't run r²SCAN's linear response on magnets."], "caution": "The crystal's structure or ground state is in some doubt; see the notes after the results.", "values": {"resistivity_300K_microohm_cm": 45, "resistivity_by_axis_300K_microohm_cm": {"a": 37, "c": 81}, "current_weighted_mean_free_path_300K_nm": 4.7, "currents_spin_polarisation_towards_the_majority_percent": 26, "largest_size_of_that_polarisation_along_any_direction_percent": 28, "carriers_by_spin": {"majority": {"plasma_energy_eV": 2.6, "states_at_fermi_level_per_eV_per_atom": 0.38, "electron_phonon_coupling_lambda": 0.46, "transport_electron_phonon_coupling": 0.44}, "minority": {"plasma_energy_eV": 2.0, "states_at_fermi_level_per_eV_per_atom": 0.62, "electron_phonon_coupling_lambda": 0.44, "transport_electron_phonon_coupling": 0.46}}}, "structure": {"cell": {"a": 4.267, "c": 16.85}, "sites": [["Gd", "4e", 0, 0, 0.1787], ["Zr", "4c", 0, 0.5, 0], ["Sb", "4e", 0, 0, 0.3709]], "relaxed_in": "r²SCAN+rVV10", "starting_structure": "a calculated one from the Materials Project"}, "ground_state": {"method": "r²SCAN+rVV10", "program": "dft", "energy_above_hull_meV_per_atom": 0, "magnetic_order": "ferromagnetic", "kind_of_order_is_decided_in_this_method": false}, "notes_on_the_results": {"notes": ["The values aren't for the structure given, but for the one to which it relaxes again in PBEsol without dispersion forces, where its volume is 2.8% smaller. The moments within its atoms' spheres are 3% below the ground state's, and its net moment is 7.49 μB per formula unit, against the ground state's 7.83.", "The current is shared between the spins by Ziman's formula, as if only phonons scattered, and no collision flipped a spin. Its polarisation is then +26% in the mean over directions, and runs from +16% to +28% with the direction.", "Any mean free path isn't scaled to the converged plasma energies, and its convergence wasn't checked. With an eighth of the points on the mesh for the Fermi surface, the resistivity differs by up to 2%. For a spin that carries much of the current, the density of states on the mesh for the Fermi surface is 10% above the converged one, so λ is probably about as much too high. The phonons' own mesh wasn't refined. The phonons were calculated directly at none of the wavevectors that would double the primitive cell, so an instability there could be missed.", "The remaining notes are on the crystal's structure and ground state.", "The magnetic order is undecided, since the lowest states are too close to rank with confidence.", "r²SCAN+rVV10 can choose the wrong magnetic order in a metal."]}, "run_times": {"this_property": ["PBEsol single point, 2 runs (6 atoms, spin-polarised): 7 s (64 k-points) and 19 s (576 k-points) on 4 vCPUs (AMD EPYC).", "PBEsol relaxation (6 atoms, 243 k-points, spin-polarised, 5 steps): 23 s on 4 vCPUs (AMD EPYC).", "PBEsol DFPT electron–phonon coupling with its ground state and Boltzmann resistivity (6 atoms, 1,125 k-points, 9-point q-mesh, 4,608-point fine k- and q-mesh, spin-polarised): 1.9 h on 60 vCPUs (Intel Xeon).", "Together these used 115 vCPU-hours."]}}